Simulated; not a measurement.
{"formula": "Cs2GaVBr6", "space_group": "Fm-3m", "property": "refractive index and optical absorption", "method": {"name": "r²SCAN+U+rVV10 by independent particles, moved to HSE06's gap, without excitons, local fields, phonons or spin–orbit coupling", "program": "dft", "known_error": "We have no test on magnets, and in our tests on 54 other crystals with direct gaps over 1.2 eV, it missed the refractive index measured below the gap by 3% on average."}, "notes": ["In a magnet one shift for all transitions is crude, and those within an ion's own shell, which colour many such crystals, are missing. Its magnetic order, with its orbitals, has less symmetry than the given structure, and so adds to any difference between polarisations. Domains, or warmth, would average that part out.", "HSE06 can hold up moments and open a false gap in a compound that is really a metal, as many with one d electron or a mixed valence are.", "The onsets share the error of HSE06's gap. In our tests on 44 magnetic insulators of 3d metals, HSE06 missed the measured gap, mostly an edge of absorption, by 0.7 eV on average, and was usually too wide.", "The remaining notes are on the crystal's structure and ground state.", "In our tests on five chlorides and bromides, the gap in r²SCAN with a U was up to 1.5 eV too narrow.", "r²SCAN+U+rVV10 can choose the wrong magnetic order, or give one to a crystal that really has none."], "caution": "Some of these results are doubtful; see the notes after them.", "values": {"refractive_index_at_long_wavelengths": 2.12, "electronic_permittivity": 4.51, "refractive_index_at_589_nm": 2.34, "abbe_number": null, "onset_of_direct_absorption_at_1_per_μm_eV": 2.76, "onset_above_band_gap_eV": 1.05, "onset_of_direct_absorption_at_10_per_μm_eV": 2.88, "direct_absorption_at_589_nm_per_μm": 0.43, "efficiency_of_an_ideal_solar_cell_0.5_μm_thick_by_direct_absorption_percent": 10.2}, "structure": {"cell": {"a": 10.947}, "sites": [["Cs", "8c", 0.25, 0.25, 0.25], ["Ga", "4a", 0, 0, 0], ["V", "4b", 0.5, 0.5, 0.5], ["Br", "24e", 0.2662, 0, 0]], "relaxed_in": "r²SCAN+U+rVV10 (U = 1 eV on V)", "starting_structure": "a calculated one from the Alexandria database"}, "ground_state": {"method": "r²SCAN+U+rVV10", "program": "dft", "energy_above_hull_meV_per_atom": 127, "magnetic_order": "antiferromagnetic"}, "notes_on_the_results": {"notes": ["Every transition is moved up by 0.81 eV, which makes the least direct gap 1.73 eV, as in HSE06. That is also its band gap, to within 0.02 eV.", "The transition across r²SCAN+U+rVV10's least direct gap is weak: its Kane energy 2|p|²/m is 0.01 eV, as a mean over polarisations. The first transition at that point whose mean Kane energy is 1 eV or more lies 1.04 eV higher.", "Direct absorption that is under 1 per μm, but can still matter in a thick piece, begins at the least direct gap of 1.73 eV.", "Some polarisation reaches 1 per μm at 2.16 eV, but from 2.24 to 2.59 eV none does, and only at 2.88 eV do they all. In between, the strongest absorption falls back to 0.11 per μm, at 2.45 eV.", "Up to 9 eV, the mean ε₂, smoothed by 0.1 eV, has peaks of 7.8 at 3.2 eV, 3.7 at 4.3 eV, 3.6 at 5.9 eV and 2.5 at 6.9 eV.", "Light of 589 nm lies above the direct gap, so the index there is the real part of a complex one, which we haven't tested and which can change fast with the wavelength. The mean index rises by 0.2807 from 656 to 486 nm, for an Abbe number of 4.8, which doesn't count, since the crystal absorbs at or near those wavelengths.", "Sunlight (AM1.5G) offers 22.1 mA/cm² above the band gap of 1.71 eV, of which a film 500 nm thick on a mirror, with no reflection at its front, absorbs 8.0. With only the radiative loss of a perfect absorber with that gap, a film's efficiency would be 10.2%.", "The order of its spins splits polarisations that the given structure makes alike, so the spread of the onsets is unsure, and the birefringence may owe something to that order.", "A weaker band lies below the main absorption, and the onset at 1 per μm may be either's."]}, "run_times": {"this_property": ["HSE06 single point with band energies (20 atoms, 15 k-points, bands at 5 k-points, spin-polarised): 63 s on 32 vCPUs (Intel Xeon).", "r²SCAN+U+rVV10 single point with independent-particle optics (20 atoms, 64 k-points, 209 bands, k·p interpolation between the k-points, spin-polarised): 71 s on 16 vCPUs (AMD EPYC).", "r²SCAN+U+rVV10 single point with independent-particle optics (20 atoms, 64 k-points, 1 k-point for the optics, 43 empty bands, spin-polarised): 63 s on 16 vCPUs (Intel Xeon).", "Together these used 69 vCPU-minutes."]}}